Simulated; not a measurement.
{"material": "amorphous Hf₃₆La₂₇Al₂₀Lu₁₇ oxynitride with 11% N", "family": "amorphous high-κ oxides", "design": {"base": "Hf", "second": "Lu", "second_percent": 17, "third": "Al", "third_percent": 20, "fourth": "La", "fourth_percent": 27, "nitrogen": 11}, "nominal_atomic_percent": {"Al": 7.71, "Hf": 13.89, "La": 10.41, "Lu": 6.56, "N": 6.76, "O": 54.67}, "method": "One cell of this glass, which learned potentials quenched from the melt and DFT then relaxed. One cell's values scatter about the glass's. Springs kept the hot anions from pairing. So fast a quench leaves more disorder than a real glass has, and the composition may really crystallise or unmix. VASP then calculated the cells in r²SCAN+rVV10 at one k-point, without spin. A cell counts as relaxed if no force is over 0.15 eV/Å. A learned potential proposes how the ions follow a strain or a field, and directions in which it slides are pinned. That can leave one cell's modulus a fifth too high. The moduli are Voigt's averages, an upper bound. Neighbours are counted within 1.32 times the cation's usual distance to its three nearest anions, and their means are over the cations. The mean bond length averages each kind of bond's median. The formation energy is from the elements' crystals and molecules, whose runs had their own cutoff and k-meshes, with no correction. The electrons' responses are plain r²SCAN's. The spectrum is of independent electrons on a finer mesh, with the empty bands raised by HSE06's shift. Tauc's line is fitted where α is 30,000 to 200,000 per cm, and no gap is given where it ends well below the cells' lowest transitions. The index is at 633 nm, from ε∞ in a finite field, with that spectrum's dispersion.", "check_against_measurements": {"summary": "Against measurements on dense films and bulk glasses of oxides and oxynitrides, this method's mean error, and its root-mean-square error in a change, were: density 1% low and 5% (45 cases); Young's modulus 18% low and 21% (29 cases); index 1% high and 3% (34 cases); dielectric constant κ 3% low and 37% (76 cases); Tauc gap 13% low and 23% (31 cases, and 1 with no value). Over amorphous materials of all sorts, they were 1% high and 2% for 50 bond lengths, and 1% high and 13% for 53 coordination numbers. No formation energy or thermal conductivity was compared.", "properties": {"density": {"bar": "met", "least_change_taken_as_resolved": "12%"}, "Young's modulus": {"bar": "missed, with an error in a change of 21% (23% among films), against a bar of 11% and 64% for predicting no change", "least_change_taken_as_resolved": "26%"}, "refractive index": {"bar": "missed, with an error in a change of 4.1% among films, against a bar of 3.5% and 19% for predicting no change", "least_change_taken_as_resolved": "7%"}, "dielectric constant κ": {"bar": "missed, with an error in a change of 37% (45% among films), against a bar of 15% and 90% for predicting no change", "least_change_taken_as_resolved": "57%"}, "Tauc gap": {"bar": "missed, with an error in a change of 23%, against a bar of 9% and 39% for predicting no change", "least_change_taken_as_resolved": "26%"}, "mean bond length": {"bar": "missed, with an error in a change of 2.7% among films, against a bar of 2% and 22% for predicting no change", "least_change_taken_as_resolved": "4%"}, "mean coordination number": {"bar": "missed, with an error in a change of 13% (15% among films), against a bar of 10% and 69% for predicting no change", "least_change_taken_as_resolved": "17%"}}}, "atoms_in_the_cell": {"Al": 8, "Hf": 14, "La": 11, "Lu": 6, "N": 7, "O": 55}, "density_g_per_cm3": 7.391, "youngs_modulus_gpa": 121.876, "mean_coordination": 5.872, "mean_bond_length_angstrom": 2.22, "formation_energy_ev_per_atom": -3.397, "bulk_modulus_gpa": 117.148, "shear_modulus_gpa": 45.935, "failures": [], "structure_from_the_learned_potential": {"cubic_cell_side_angstrom": 11.194, "positions_angstrom": {"Al": [[4.402, 5.377, 8.612], [9.938, 3.27, 7.756], [1.976, 6.442, 4.603], [4.097, 2.618, 8.885], [2.102, 3.513, 2.006], [9.632, 9.904, 2.144], [6.92, 10.561, 4.417], [10.321, 9.47, 4.962]], "Hf": [[4.749, 6.784, 5.451], [10.669, 10.061, 10.269], [0.895, 8.078, 2.054], [4.747, 8.136, 9.456], [5.06, 1.67, 3.286], [2.6, 10.446, 9.641], [7.283, 4.446, 3.892], [8.168, 0.81, 8.896], [7.885, 1.808, 1.809], [2.218, 0.394, 1.526], [7.791, 9.233, 6.691], [1.23, 4.727, 7.997], [2.353, 6.561, 10.887], [5.49, 0.639, 10.67]], "La": [[1.947, 8.088, 7.437], [10.014, 6.746, 9.419], [10.061, 5.188, 1.806], [10.05, 6.274, 5.567], [11.122, 2.295, 10.995], [4.427, 9.139, 1.662], [3.582, 3.483, 5.548], [10.623, 1.917, 4.085], [7.173, 3.966, 10.564], [4.582, 5.427, 1.882], [2.393, 10.668, 4.647]], "Lu": [[6.662, 3.365, 6.872], [7.037, 6.364, 7.404], [4.66, 0.19, 7.156], [7.225, 7.817, 3.411], [0.042, 0.301, 7.287], [7.423, 8.043, 11.193]], "N": [[6.402, 7.8, 5.953], [4.317, 6.2, 10.296], [2.814, 8.556, 10.368], [8.477, 9.485, 4.811], [3.12, 4.044, 8.338], [8.285, 2.712, 8.273], [1.211, 6.353, 9.077]], "O": [[0.61, 6.637, 3.531], [8.68, 6.031, 3.468], [2.448, 4.844, 0.927], [0.462, 3.665, 2.674], [6.276, 0.205, 8.794], [10.706, 9.088, 3.314], [4.107, 1.091, 5.083], [10.236, 5.014, 7.555], [5.916, 3.13, 4.7], [6.042, 7.319, 1.539], [2.048, 9.693, 2.346], [9.045, 10.693, 7.571], [1.135, 0.072, 10.912], [7.621, 1.185, 10.877], [2.919, 7.888, 5.181], [5.134, 5.049, 6.354], [1.349, 1.028, 3.248], [10.11, 0.662, 9.639], [4.914, 2.319, 7.323], [3.704, 11.028, 0.18], [0.708, 9.762, 8.748], [5.928, 6.033, 3.853], [8.517, 5.982, 10.996], [9.449, 0.494, 2.126], [10.868, 9.476, 0.94], [6.441, 10.726, 6.125], [4.17, 6.945, 7.679], [8.76, 3.125, 3.329], [3.851, 0.176, 2.734], [3.93, 9.585, 8.194], [8.25, 8.925, 1.797], [2.816, 7.304, 1.699], [6.616, 3.781, 1.965], [3.374, 5.501, 4.195], [5.211, 2.645, 10.262], [6.151, 4.727, 8.585], [5.737, 9.481, 10.818], [11.085, 11.014, 5.267], [0.123, 3.244, 8.966], [7.045, 0.909, 3.599], [11.181, 8.323, 5.997], [1.967, 2.248, 0.808], [5.886, 1.228, 1.42], [0.254, 6.81, 0.581], [7.928, 4.828, 5.865], [3.615, 3.118, 2.923], [9.134, 3.183, 0.673], [10.743, 2.305, 6.506], [6.703, 7.636, 9.08], [8.86, 7.465, 7.295], [2.143, 11.167, 6.956], [9.165, 8.827, 10.037], [1.388, 5.624, 6.113], [3.693, 0.924, 9.135], [5.843, 9.462, 3.553]]}}, "structure_relaxed_by_dft": {"cubic_cell_side_angstrom": 11.21, "positions_angstrom": {"Al": [[4.401, 5.368, 8.642], [9.976, 3.29, 7.795], [1.978, 6.462, 4.607], [4.09, 2.606, 8.904], [2.101, 3.526, 2.003], [9.675, 9.926, 2.14], [6.921, 10.557, 4.411], [10.319, 9.509, 4.962]], "Hf": [[4.751, 6.793, 5.456], [10.706, 10.084, 10.29], [0.897, 8.084, 2.058], [4.768, 8.129, 9.472], [5.052, 1.667, 3.297], [2.618, 10.449, 9.687], [7.286, 4.445, 3.911], [8.188, 0.798, 8.922], [7.886, 1.802, 1.815], [2.234, 0.41, 1.521], [7.787, 9.247, 6.704], [1.23, 4.755, 8.011], [2.362, 6.575, 10.91], [5.52, 0.621, 10.687]], "La": [[1.971, 8.129, 7.425], [10.029, 6.775, 9.412], [10.038, 5.206, 1.794], [10.058, 6.319, 5.569], [11.105, 2.283, 11.051], [4.425, 9.159, 1.65], [3.608, 3.498, 5.571], [10.63, 1.938, 4.086], [7.175, 3.97, 10.586], [4.592, 5.442, 1.885], [2.348, 10.659, 4.609]], "Lu": [[6.681, 3.339, 6.896], [7.033, 6.357, 7.404], [4.629, 0.178, 7.14], [7.237, 7.812, 3.419], [0.044, 0.284, 7.296], [7.447, 8.061, 0.002]], "N": [[6.413, 7.802, 5.941], [4.331, 6.197, 10.322], [2.862, 8.57, 10.429], [8.479, 9.483, 4.813], [3.115, 4.042, 8.335], [8.321, 2.708, 8.307], [1.221, 6.398, 9.08]], "O": [[0.6, 6.671, 3.554], [8.695, 6.03, 3.491], [2.467, 4.867, 0.947], [0.445, 3.672, 2.644], [6.291, 0.212, 8.782], [10.749, 9.134, 3.326], [4.084, 1.093, 5.091], [10.263, 5.034, 7.549], [5.923, 3.116, 4.711], [6.063, 7.329, 1.537], [2.043, 9.717, 2.313], [9.062, 10.707, 7.571], [1.139, 0.06, 10.949], [7.639, 1.164, 10.898], [2.923, 7.92, 5.169], [5.161, 5.059, 6.353], [1.329, 1.041, 3.232], [10.145, 0.665, 9.637], [4.901, 2.317, 7.336], [3.722, 11.065, 0.181], [0.739, 9.752, 8.792], [5.932, 6.027, 3.862], [8.538, 5.982, 11.005], [9.47, 0.501, 2.111], [10.896, 9.467, 0.937], [6.422, 10.707, 6.113], [4.194, 6.937, 7.696], [8.753, 3.113, 3.338], [3.849, 0.173, 2.738], [3.936, 9.58, 8.236], [8.301, 8.927, 1.807], [2.819, 7.319, 1.724], [6.612, 3.796, 1.976], [3.374, 5.514, 4.205], [5.222, 2.627, 10.265], [6.142, 4.715, 8.596], [5.763, 9.514, 10.829], [11.055, 11.067, 5.259], [0.101, 3.331, 9.053], [7.045, 0.895, 3.6], [11.2, 8.394, 6.015], [1.967, 2.264, 0.8], [5.887, 1.236, 1.419], [0.251, 6.805, 0.58], [7.95, 4.809, 5.87], [3.606, 3.115, 2.929], [9.127, 3.19, 0.684], [10.82, 2.33, 6.558], [6.725, 7.651, 9.096], [8.869, 7.488, 7.288], [2.151, 11.087, 6.921], [9.193, 8.857, 10.048], [1.393, 5.667, 6.13], [3.681, 0.913, 9.131], [5.84, 9.47, 3.54]]}}, "run_times": ["melt and quench on the learned potential PET-MAD-S 1.6 (with VASP's single points, to correct its pressure), 6 runs (99 to 101 atoms): 7,133 to 8,996 s each on 4 vCPUs (AMD EPYC).", "r²SCAN+rVV10 relaxation in VASP, 6 runs (99 to 101 atoms): 2,982 to 6,614 s each on 16 vCPUs (AMD EPYC).", "r²SCAN response to a field in VASP, 4 runs (99 to 101 atoms): 1,639 to 5,977 s each on 16 vCPUs (AMD EPYC, Intel Xeon).", "r²SCAN+rVV10 force constants in VASP, 4 runs (99 to 101 atoms): 990 to 2,693 s each on 16 vCPUs (AMD EPYC).", "r²SCAN+rVV10 elastic constants in VASP, 6 runs (99 to 101 atoms): 1,784 to 3,655 s each on 16 vCPUs (AMD EPYC, Intel Xeon).", "HSE06 levels in VASP, 4 runs (99 to 101 atoms): 401 to 785 s each on 16 vCPUs (AMD EPYC, Intel Xeon).", "r²SCAN optical spectrum in VASP, 4 runs (99 to 101 atoms): 1,084 to 1,479 s each on 16 vCPUs (AMD EPYC, Intel Xeon)."]}